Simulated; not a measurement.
{"formula": "V4CSe5", "space_group": "C2/m", "property": "plasma frequency and Fermi velocity", "method": {"name": "r²SCAN", "program": "The DFT code and BoltzTraP2 26.3.1", "known_error": "In our tests on 28 metals, its plasma frequencies missed the measured ones by 13% in the median and were mostly too high, most of all in the magnets Fe and FeSn, at 1.7 and 2.6 times the measured."}, "notes": ["BoltzTraP2 interpolated the bands from 861 irreducible k-points. The sums over the Fermi surface are at 300 K, without spin–orbit coupling. The plasma frequency is Drude's, unscreened. All electrons are taken to have one mean free path λ, which isn't calculated. Correlations that make electrons heavier are left out.", "These are the figures of the magnetic order that is given, and can change much with that order.", "The remaining notes are on the crystal's structure and ground state.", "Without a U, r²SCAN can turn an insulating sulfide or selenide with moments into a metal, as r²SCAN did GaV₄S₈ in our tests, though most such metals had no gap in HSE06 either.", "r²SCAN can give a metal moments that are too large, or that the real one lacks, and can choose the wrong order."], "caution": "Some of these results are doubtful; see the notes after them.", "structure": {"cell": {"a": 15.929, "b": 3.331, "c": 6.926, "beta": 102.7}, "sites": [["V", "4i", 0.124, 0, 0.0642], ["V", "4i", 0.4994, 0, 0.2055], ["C", "2a", 0, 0, 0], ["Se", "2c", 0, 0, 0.5], ["Se", "4i", 0.3384, 0, 0.1625], ["Se", "4i", 0.3422, 0, 0.6725]], "relaxed_in": "r²SCAN", "starting_structure": "a calculated one from the Alexandria database"}, "values": {"plasma_frequency_eV": 0.88, "rms_fermi_velocity_1e5_m_per_s": 1.54, "resistivity_times_mean_free_path_1e-16_ohm_m2": 109, "lowest_plasma_frequency_eV": 0.59, "highest_plasma_frequency_eV": 1.05, "resistivity_times_mean_free_path_along_best_axis_1e-16_ohm_m2": 76.5, "resistivity_times_mean_free_path_along_worst_axis_1e-16_ohm_m2": 216}, "ground_state": {"method": "r²SCAN", "program": "dft", "energy_above_hull_meV_per_atom": 181, "magnetic_order": "antiferromagnetic"}, "notes_on_the_results": {"notes": ["The plasma frequency is 1.05 eV along b, 0.92 at 11° from the normal to the ab plane and 0.59 at 11° from a, with a root mean square of 0.88. On their own k-mesh, these sums have 0.22 states per eV and atom at the Fermi level.", "The resistivity times λ is 76.5 × 10⁻¹⁶ Ω m² along b, 102 at 4° from the normal to the ab plane and 216 at 4° from a, with a harmonic mean of 109.", "In this method it has few carriers, whose number rests on a slight overlap of the bands, so these figures are only rough."]}, "run_times": {"this_property": ["r²SCAN single point with band energies, 5 runs (10 atoms, 525 k-points, spin-polarised): from 48 s (bands at 128 k-points) to 84 s (bands at 861 k-points) on 16 vCPUs (AMD EPYC), summing to 5.7 min.", "BoltzTraP2, band interpolation and Boltzmann transport, 3 runs (10 atoms, 10 bands): from 3 s (128 irreducible k-points) to 6 s (861 irreducible k-points) on 4 vCPUs (AMD EPYC), summing to 12 s.", "Together these used 92 vCPU-minutes."]}}